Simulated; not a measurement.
{"formula": "LiCrSnS4", "space_group": "Imma", "property": "orbital make-up of the electronic states", "method": {"name": "r²SCAN, with Löwdin's projections of the states", "program": "our DFT code", "known_error": "In our tests on 61 crystals, our DFT code and VASP agreed within 0.05 eV on a centre and 1 point on a share nine times in ten, but another choice of orbitals often changes a share by 10 to 60% of itself, and typically moves a centre by 0.1 eV, or by 0.3 for an early metal's d and 0.7 for a metal's p."}, "notes": ["Our DFT code projects the states on free atoms' orbitals, made orthogonal by Löwdin's method, and our own script averages over energy, so counts and shares are approximate.", "A shell's centre is the mean energy of the middle 80% of its filled states, over all its element's atoms, and its marks are the means around their 10% and 90% points. Its count includes its share of the bonds, so a formally empty shell has one too.", "Energies are from the valence-band top, and states are counted down to −17 eV. A shell may have gaps between its marks, so its centre is a mean and needn't be a level. Weight in a distant band can pull a mark far out, and the centre too.", "The shares of the highest filled and the lowest empty state are means over any states that are degenerate with them. Those within 0.3 eV can differ, since a flatter band nearby can outweigh that state.", "The rest of the states lies in shells that aren't named, such as most elements' outer s, or in no orbital, as between the atoms. Most metals' empty p shells aren't projected on, so their neighbours' counts and shares take in part of that weight.", "These states are calculated without spin–orbit coupling, which would split Sn 5p.", "The remaining notes are on the crystal's structure and ground state.", "r²SCAN can choose the wrong magnetic order, or give one to a crystal that really has none."], "caution": "The crystal's structure or ground state is in some doubt; see the notes after the results.", "structure": {"cell": {"a": 7.212, "b": 7.449, "c": 10.303}, "sites": [["Li", "4e", 0, 0.25, 0.6358], ["Cr", "4c", 0.25, 0.25, 0.25], ["Sn", "4a", 0, 0, 0], ["S", "8h", 0, 0.0297, 0.2458], ["S", "8i", 0.2453, 0.25, 0.0141]], "relaxed_in": "r²SCAN", "starting_structure": "a calculated one, made by putting other elements into a structure from the Materials Project or the Crystallography Open Database and relaxing it with the learned potential PET-OMat"}, "values": {"filled_shells": {"Cr 3d": {"electrons_per_atom": 4.6, "centre_eV": -1.66, "lower_mark_eV": -4.6, "upper_mark_eV": -0.4}, "Sn 5s": {"electrons_per_atom": 1.2, "centre_eV": -7.6, "lower_mark_eV": -13.4, "upper_mark_eV": -4.3}, "Sn 5p": {"electrons_per_atom": 1.9, "centre_eV": null, "lower_mark_eV": null, "upper_mark_eV": -1.8}, "S 3p": {"electrons_per_atom": 4.7, "centre_eV": -2.19, "lower_mark_eV": -4.5, "upper_mark_eV": -0.5}}, "shares_within_0.3_eV_of_the_valence_band_top_percent": {"S 3p": 77, "Cr 3d": 20, "Sn 5p": 1, "the rest": 2}, "shares_within_0.3_eV_of_the_conduction_band_bottom_percent": {"S 3p": 42, "Sn 5s": 32, "Cr 3d": 15, "Sn 5p": 2, "the rest": 9}, "shares_of_the_highest_filled_state_percent": {"S 3p": 98, "the rest": 2}, "shares_of_the_lowest_empty_state_percent": {"S 3p": 43, "Sn 5s": 32, "Cr 3d": 14, "Sn 5p": 1, "the rest": 9}}, "ground_state": {"method": "r²SCAN", "program": "our DFT code", "energy_above_hull_meV_per_atom": 0, "magnetic_order": "antiferromagnetic"}, "notes_on_the_results": {"notes": ["Part of Sn 5p lies far down, among the s bands, which pull its lower mark down to −12.6 eV, and can pull its centre too, which comes out at −5.88 eV, so neither is given as a value.", "The remaining notes are on the crystal's structure and ground state.", "Without a U, the gap in r²SCAN of a compound with moments on an open d shell can be several times too narrow."]}, "run_times": {"this_property": ["Our DFT code, r²SCAN single point with density of states (28 atoms, 48 k-points, 384-point k-mesh for the density of states, spin-polarised): 4.7 min on 16 vCPUs (Intel Xeon)."]}}